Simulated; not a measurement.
{"formula": "ScHfNi4", "space_group": "F-43m", "property": "electric field gradients and quadrupole couplings", "method": {"name": "r²SCAN", "program": "our DFT code", "known_error": "In our tests on 74 crystals, 83 quadrupole couplings of various elements lay typically 10% from the measured ones, and within 25% four times in five, though small ones can be far off."}, "notes": ["The gradients are for atoms at rest. Vzz is the tensor's principal value of largest size. A coupling is the size of eQVzz/h, for the isotope's tabulated quadrupole moment Q (Stone, IAEA, INDC(NDS)-0833, 2021).", "Spin–orbit coupling is left out, which can move the gradients at and beside Hf. In our tests it moved some heavy elements' by next to nothing, and Bi's in Bi₂Se₃ by over half.", "The gradient at Ni is less sure than the known error says. In our repeats of gradients over 0.3 × 10²¹ V/m² that passed our other checks, our DFT code's and VASP's sizes differed by over a quarter at 17 of 48 sites of Ni and 12 of 44 of Ir, against 4% of all others."], "values": {"sites": {"Sc": {"Vzz_1e21_V_per_m2": 0.0}, "Hf": {"Vzz_1e21_V_per_m2": 0.0}, "Ni": {"Vzz_1e21_V_per_m2": -3.4, "asymmetry": 0.0, "Vzz_axis": "along ⟨111⟩", "isotope": "61Ni", "quadrupole_coupling_size_MHz": 13.3, "highest_NQR_line_MHz": 6.66}}}, "structure": {"cell": {"a": 6.851}, "sites": [["Sc", "4a", 0, 0, 0], ["Hf", "4c", 0.25, 0.25, 0.25], ["Ni", "16e", 0.6251, 0.6251, 0.6251]], "relaxed_in": "r²SCAN", "starting_structure": "a calculated one from the Alexandria database"}, "ground_state": {"method": "r²SCAN", "program": "our DFT code", "energy_above_hull_meV_per_atom": 24, "magnetic_order": "none"}, "notes_on_the_results": {"notes": ["Among the atoms of Ni, Vzz lies along 4 different directions.", "By Löwdin's projections, Ni's d orbitals hold 8.82 electrons, and dxy + dx²−y² − (dxz + dyz)/2 − dz² is +0.03, with z along the axis of Vzz. These counts move charge from anions to cations, so they compare only between sites with like neighbours, and to about 0.03 electron. A positive imbalance makes Vzz more positive, but uneven p orbitals, which aren't counted, often outweigh it."]}, "run_times": {"this_property": ["Our DFT code, r²SCAN single point with electric field gradients, 2 runs (6 atoms): 19 s (13×13×13 k-mesh) and 31 s (17×17×17 k-mesh) on 4 vCPUs (AMD EPYC).", "Our DFT code, r²SCAN single point (6 atoms, 10×10×10 k-mesh): 15 s on 4 vCPUs (AMD EPYC).", "Together these used 4.3 vCPU-minutes."]}}